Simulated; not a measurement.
{"formula": "TlReOBr4", "space_group": "C2/m", "property": "magnetic ground state among collinear orders", "method": {"name": "r²SCAN+rVV10", "program": "dft", "known_error": "On oxides and halides that come out as metals without a U in our tests, it told rightly whether a magnet has a net moment or is an antiferromagnet in 25 of 44, and gave moments to 32 of 38 that have no magnetic order. Its competing phases and elements may have used any of our builds. Put on one zero, their energies agreed within 0.13 meV per atom in nine of ten, but about one magnetic run in fifty ended in another state."}, "notes": ["The moments are spins alone, and a site's is that within a sphere whose radius is about 0.4 of its atom's shortest bond. That holds only a third to three quarters of a 4d or 5d ion's spin.", "A label such as Br1 counts that element's sites, in the structure's order.", "The values with spin–orbit coupling rest on a further run, with no atom moved and the spins started along c. All the others leave it out.", "Without a U, r²SCAN+rVV10 can turn an insulating oxide or halide with moments into a metal.", "The magnetic orders were compared without spin–orbit coupling, which is strong on Re, and can change which is lowest.", "r²SCAN+rVV10 can give a metal moments that are too large, or that the real one lacks, and can choose the wrong order."], "caution": "Some of these results are doubtful; see the notes after them.", "structure": {"cell": {"a": 13.034, "b": 3.751, "c": 7.758, "beta": 108.13}, "sites": [["Tl", "2a", 0, 0, 0], ["Re", "2d", 0, 0.5, 0.5], ["O", "2c", 0, 0, 0.5], ["Br", "4i", 0.3533, 0, 0.1988], ["Br", "4i", 0.3602, 0, 0.659]], "relaxed_in": "r²SCAN+rVV10", "starting_structure": "a calculated one, made by putting other elements into a structure from the Materials Project or the Crystallography Open Database and relaxing it with the learned potential PET-OMat"}, "values": {"magnetic_order": "antiferromagnetic", "kind_of_order_is_decided_in_this_method": true, "net_moment_μB_per_formula_unit": 0.0, "site_moments_μB": {"Re": [0.74, -0.74], "Br1": [0.06, -0.06], "Br2": [0.07, -0.07]}, "with_spin_orbit": {"sizes_of_spin_moments_μB": {"Re": 0.71}}, "without_it_on_the_same_k_points": {"sizes_of_spin_moments_μB": {"Re": 0.75}}, "list_of_orders": [{"order": "spins opposed in half of the Re–Re pairs at 3.75 Å, 1/4 at 6.80 Å and half at 7.76 Å", "energy_meV_per_magnetic_atom": -41}, {"order": "spins opposed in half of the Re–Re pairs at 3.75 Å, 1/4 at 6.80 Å and none at 7.76 Å", "energy_meV_per_magnetic_atom": -21}, {"order": "spins opposed in half of the Re–Re pairs at 3.75 Å, 3/4 at 6.80 Å and none at 7.76 Å", "energy_meV_per_magnetic_atom": -18.8}, {"order": "spins opposed in half of the Re–Re pairs at 3.75 Å, 3/4 at 6.80 Å and half at 7.76 Å", "energy_meV_per_magnetic_atom": -17.3}, {"order": "the ground state's order (spins opposed in none of the Re–Re pairs at 3.75 Å, all at 6.80 Å and all at 7.76 Å)", "energy_meV_per_magnetic_atom": -13.8}, {"order": "parallel spins", "energy_meV_per_magnetic_atom": 0}, {"order": "spins opposed in all of the Re–Re pairs at 3.75 Å, half at 6.80 Å and none at 7.76 Å (0.5 μB on Re)", "energy_meV_per_magnetic_atom": 73}]}, "ground_state": {"method": "r²SCAN+rVV10", "program": "dft", "energy_above_hull_meV_per_atom": 11}, "notes_on_the_results": {"notes": ["By their coarse meshes of k-points, the list's energies can be several meV off.", "Spins are parallel out to 3.75 Å, and opposed in all of the Re–Re pairs at 6.78 Å and in none at 7.50 Å. The pairs that O bridges at over 140° are Re–O–Re at 3.75 Å (180°), all parallel.", "This is the lowest state found from 16 collinear starts. The list's distances and energies, per Re, are from rougher runs with fewer k-points, on the structure relaxed from parallel spins. With the two compared states relaxed and with the full k-points, this state lies 18.0 meV per Re below parallel spins. The order that is lowest in the list ends 0.1 meV per Re above this one. The list leaves out further states, from −16.2 up.", "By our own fit to the orders' energies, the couplings compete. So a non-collinear order, which this search leaves out, may be lower."]}}